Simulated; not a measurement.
{"formula": "ScFeGe", "space_group": "Pnma", "property": "relaxed structure and formation energy", "method": {"name": "r²SCAN", "program": "dft", "known_error": "On magnetic metals in our tests, it missed measured formation enthalpies by 0.08 eV per atom and volumes by 2% on average. Its competing phases and elements may have used any of our builds. Put on one zero, their energies agreed within 0.13 meV per atom in nine of ten, but about one magnetic run in fifty ended in another state."}, "notes": ["A learned potential took the relaxation's first steps, and DFT finished it. No distortion of lower symmetry was looked for, except any that an order of spins or orbitals brings, so the crystal may be unstable against one.", "The hull is built from a list of measured and predicted phases of these elements, in the same method. Most of those were relaxed by a learned potential and then loosely by DFT, which in a few left the potential's cell as it was.", "In our tests the cohesive energies of 22 transition metals missed by 0.4 eV per atom on average, and a compound carries its elements' errors in proportion.", "The states at the Fermi level are averaged over about 0.1 eV.", "The formation energy is relative to hcp Sc (ferromagnetic in r²SCAN, unlike the real metal; the moments lower that metal by about 40 meV per Sc atom), ferromagnetic bcc Fe and diamond Ge.", "r²SCAN puts the magnetic metals Cr, Fe and Co too low in energy beside many of their compounds, so one that has been made can seem unstable, most of all where that element is among its competing phases. In our tests, the formation energies of CoSb, Co₂P, Zr₂Co, HfCo₂, FeGe, FeSi and Cr₃Si lay about 0.1 to 0.2 eV per atom above measured ones, but those of Pt's alloys with Cr or Fe (CrPt₃, FePt, FePt₃ and Fe₃Pt) lay about as far below.", "r²SCAN can give a metal moments that are too large, or that the real one lacks, and can choose the wrong order."], "values": {"formation_energy_eV_per_atom": -0.584, "energy_above_hull_meV_per_atom": 12, "cohesive_energy_eV_per_atom": 4.77, "band_gap_eV": 0.0, "states_at_fermi_level_per_eV_per_atom": 0.63, "unenhanced_sommerfeld_coefficient_mJ_per_K2_per_mol_of_atoms": 1.48, "density_g_per_cm3": 5.89, "volume_Å3_per_atom": 16.3, "magnetic_order": "antiferromagnetic", "kind_of_order_is_decided_in_this_method": true, "net_moment_μB_per_formula_unit": 0.0, "dimensions_of_bonding": 3, "is_polar": false, "nearest_neighbours_Å": {"Fe–Ge": 2.5, "Sc–Ge": 2.75}, "neighbours": {"Sc": "5 Ge (2 at 2.75, 2 at 2.76 and 1 at 2.78 Å), 6 Fe at 2.96 to 3.34 Å and 4 Sc (2 at 3.38 and 2 at 3.55 Å)", "Fe": "4 Ge (2 at 2.50, 1 at 2.55 and 1 at 2.62 Å), 2 Fe at 2.61 Å and 5 Sc (1 at 2.96, 2 at 3.03 and 2 at 3.09 Å)", "Ge": "4 Fe (2 at 2.50, 1 at 2.55 and 1 at 2.62 Å) and 5 Sc (2 at 2.75, 2 at 2.76 and 1 at 2.78 Å)"}, "shortest_distances_of_other_pairs_Å": {"Ge–Ge": 3.75}, "lowest_mixture_of_other_formulas": [{"formula": "ScGe", "space_group": "Cmcm", "share_of_atoms": 0.667, "formation_energy_eV_per_atom": -0.895, "structure_is_from": "the Materials Project"}, {"formula": "Fe", "share_of_atoms": 0.333}], "energy_above_that_mixture_meV_per_atom": 12}, "structure": {"cell": {"a": 6.717, "b": 3.745, "c": 7.774}, "sites": [["Sc", "4c", 0.043, 0.25, 0.1769], ["Fe", "4c", 0.1211, 0.25, 0.5515], ["Ge", "4c", 0.2528, 0.25, 0.8687]], "relaxed_in": "r²SCAN", "before_relaxation": {"source": "a calculated one from the Open Quantum Materials Database", "space_group": "Pnma", "cell": {"a": 6.716, "b": 3.654, "c": 7.755}, "sites": [["Sc", "4c", 0.0351, 0.25, 0.1769], ["Fe", "4c", 0.1302, 0.25, 0.5619], ["Ge", "4c", 0.2658, 0.25, 0.8751]]}}, "notes_on_the_results": {"notes": ["Another structure of this formula, one from the Materials Project in space group P-62m, lies 10 meV per atom above the crystal."]}, "run_times": {"relaxation_and_ground_state": ["The learned potential PET-OMat, first guess at the structure, which DFT may not use (12 atoms): 10 s on 4 vCPUs (AMD EPYC).", "r²SCAN single point, 2 runs (12 atoms): 23 s (54 k-points, spin-polarised) and 24 s (240 k-points, light settings) on 4 vCPUs (Intel Xeon).", "r²SCAN single point, 16 runs (spin-polarised): from 10 s (12 atoms, 216 k-points, light settings) to 56 s (24 atoms, 135 k-points, light settings) on 16 vCPUs, summing to 5.5 min.", "r²SCAN relaxation, 3 runs (spin-polarised): from 28 s (12 atoms, 216 k-points, 10 steps) to 1.9 min (24 atoms, 90 k-points, 8 steps) on 16 vCPUs (Intel Xeon), summing to 2.9 min.", "r²SCAN single point with band energies (12 atoms, 480 k-points, bands at 304 k-points, spin-polarised): 43 s on 16 vCPUs (Intel Xeon).", "Together these used 2.5 vCPU-hours."]}}